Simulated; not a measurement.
{"formula": "LiTl2Np3O12", "space_group": "R-3m", "property": "effective masses", "method": {"name": "r²SCAN without spin–orbit coupling or phonons, as the bare bands' conductivity masses, averaged over each edge's carriers at 300 K", "program": "The DFT code and BoltzTraP2 26.3.1"}, "notes": ["A carrier's mass is the harmonic mean over directions.", "The distance to the next band is the least at one k-point, among the states within 0.1 eV of the edge.", "A density-of-states mass gives the effective density of states at 300 K, and can lie under the conductivity mass where a band isn't parabolic.", "Values are capped at 50 mₑ. A heavier mass is only rough, and the interpolation's noise can make it far too light.", "In reality an actinide's 5f bands are much changed by spin–orbit coupling and by correlation, which are left out, so the figures for any edge that is made of them are only a rough guide.", "Coordinates of k are in the reciprocal axes of the conventional cell.", "The remaining notes are on the crystal's structure and ground state.", "The ground state's two gaps alone don't show whether spin–orbit coupling has inverted the bands.", "Where empty 5f levels set the gap, that in r²SCAN can be far narrower than a hybrid functional's, and we haven't tested it against measurement.", "With spin–orbit coupling a gap in r²SCAN is usually too narrow, unless the bands are inverted, so it needn't be nearer the real one than the gap without."], "caution": "Some of these results are doubtful; see the notes after them.", "values": {"electron_mass_mₑ": 45, "electron_masses_by_direction_mₑ": {"in the ab plane": 34, "along c": "over 50"}, "electron_density_of_states_mass_mₑ": 18, "effective_density_of_conduction_states_at_300_K_per_cm3": 2e+21, "conduction_bottom_at": "zone-boundary point k = (0, 0, 1.5)", "distance_to_the_next_conduction_band_eV": 0.0, "hole_mass_mₑ": 2.3, "hole_masses_by_direction_mₑ": {"in the ab plane": 2.0, "along c": 3.1}, "hole_density_of_states_mass_mₑ": 2.3, "effective_density_of_valence_states_at_300_K_per_cm3": 8.6e+19, "valence_top_at": "Γ", "distance_to_the_next_valence_band_eV": 0.36}, "structure": {"cell": {"a": 7.844, "c": 17.142}, "sites": [["Li", "3a", 0, 0, 0], ["Tl", "6c", 0, 0, 0.39], ["Np", "9d", 0.5, 0, 0.5], ["O", "18h", 0.1263, 0.8737, 0.9335], ["O", "18h", 0.1326, 0.8674, 0.1941]], "relaxed_in": "r²SCAN", "starting_structure": "a calculated one from the Alexandria database"}, "ground_state": {"method": "r²SCAN", "program": "dft", "energy_above_hull_meV_per_atom": 87, "magnetic_order": "none"}, "notes_on_the_results": {"notes": ["Electrons, whose edge lies at the zone-boundary point k = (0, 0, 1.5): 33.7 mₑ in the ab plane and 150 along c, with a harmonic mean of 45.4. Their density-of-states mass, with all bands and valleys, is 18.3 mₑ. At the edge's own wavevector, the next band lies 0.13 eV higher. Among the states within 0.1 eV of the edge, that vertical distance falls to zero.", "HSE06 puts the conduction bottom at Γ, so the electrons' masses may differ from these.", "The gap of these bands, 1.05 eV, is well under HSE06's with spin–orbit coupling, 2.16, so their edges may be other states than the real ones, or have other shapes.", "A check of the slopes at some points suggests that the interpolation makes the electrons about 7% too light."], "on_the_method": {"known_error": "We have no test on bands as narrow as its electrons', whose masses depend strongly on the functional, and whose real carriers often hop as small polarons."}}, "run_times": {"this_property": ["r²SCAN single point with band energies (18 atoms, 50 k-points, bands at 31 k-points): 63 s on 4 vCPUs (Intel Xeon).", "r²SCAN single point with band energies, 3 runs (18 atoms, 50 k-points): from 9 s (bands at 65 k-points) to 47 s (bands at 320 k-points) on 16 vCPUs, summing to 82 s.", "BoltzTraP2, band interpolation and Boltzmann transport (18 atoms, 8 bands, 60 irreducible k-points): 5 s on 4 vCPUs (AMD EPYC).", "Together these used 26 vCPU-minutes."]}}